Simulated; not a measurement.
{"formula": "Sc2MgRh4Ga", "space_group": "R-3m", "property": "plasma frequency and Fermi velocity", "method": {"name": "r²SCAN", "program": "The DFT code and BoltzTraP2 26.3.1", "known_error": "In our tests on 28 metals, its plasma frequencies missed the measured ones by 13% in the median and were mostly too high, most of all in the magnets Fe and FeSn, at 1.7 and 2.6 times the measured."}, "notes": ["BoltzTraP2 interpolated the bands from 169 irreducible k-points. The sums over the Fermi surface are at 300 K, without spin–orbit coupling. The plasma frequency is Drude's, unscreened. All electrons are taken to have one mean free path λ, which isn't calculated. Correlations that make electrons heavier are left out."], "structure": {"cell": {"a": 4.414, "c": 21.613}, "sites": [["Sc", "6c", 0, 0, 0.2491], ["Mg", "3a", 0, 0, 0], ["Rh", "6c", 0, 0, 0.1268], ["Rh", "6c", 0, 0, 0.3772], ["Ga", "3b", 0, 0, 0.5]], "relaxed_in": "r²SCAN", "starting_structure": "a calculated one from the Alexandria database"}, "values": {"plasma_frequency_eV": 4.33, "rms_fermi_velocity_1e5_m_per_s": 5.61, "resistivity_times_mean_free_path_1e-16_ohm_m2": 15.7, "lowest_plasma_frequency_eV": 4.31, "highest_plasma_frequency_eV": 4.33, "resistivity_times_mean_free_path_along_best_axis_1e-16_ohm_m2": 15.5, "resistivity_times_mean_free_path_along_worst_axis_1e-16_ohm_m2": 16.1}, "ground_state": {"method": "r²SCAN", "program": "dft", "energy_above_hull_meV_per_atom": 1, "magnetic_order": "none"}, "notes_on_the_results": {"notes": ["The plasma frequency is 4.33 eV in the ab plane and 4.31 along c, with a root mean square of 4.33. On their own k-mesh, these sums have 0.35 states per eV and atom at the Fermi level.", "The resistivity times λ is 15.5 × 10⁻¹⁶ Ω m² in the ab plane and 16.1 along c, with a harmonic mean of 15.7."]}, "run_times": {"this_property": ["r²SCAN single point with band energies, 2 runs (8 atoms, 392 k-points): 14 s (bands at 88 k-points) and 17 s (bands at 169 k-points) on 4 vCPUs (AMD EPYC).", "r²SCAN single point with band energies (8 atoms, 392 k-points, bands at 320 k-points): 12 s on 16 vCPUs (AMD EPYC).", "BoltzTraP2, band interpolation and Boltzmann transport, 2 runs (8 atoms, 4 bands): 6 s (88 irreducible k-points) and 6 s (169 irreducible k-points) on 4 vCPUs (AMD EPYC).", "Together these used 6.1 vCPU-minutes."]}}